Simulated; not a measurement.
{"defect": "a dangling bond on C, backed by three Si", "passivant": "F", "place": "0.9 Å into the 4H-SiC from interface 2, the C face, (000-1), of 4H-SiC under SiO₂", "stack": "SiO₂ on the polar faces of 4H-SiC", "series": ["one dangling bond's passivants (at H184, a dangling bond on C, backed by three Si) in a stack of SiO₂ on the polar faces of 4H-SiC, by the passivant", "F on the dangling bonds in a stack of SiO₂ on the polar faces of 4H-SiC"], "model": "The clean cell has 282 atoms and is 11.1 × 11.1 Å in the plane. It repeats 15 Å of 4H-SiC and 11 Å of amorphous SiO₂, with no vacuum. In the plane the 4H-SiC has r²SCAN's lattice constant (a = 3.078 Å). The film is one small, fully bonded network of about 2.2 g/cm³, which stands in for the glass. Interface 1 has 11 Si–O bonds to the film, with one C adatom on three Si. Interface 2 has eight C–Si and three C–O bonds to the film. The cell is one of 48 networks that were annealed by switching bonds under a model of springs, with eight H atoms on chosen sorts of site. The learned potential PET-MAD relaxed the lowest, and r²SCAN chose among eight for a low energy, a clean gap, a small field in the channel and a usual density. The cell was aged until 47 anneals and pushes with PET-MAD proposed nothing that r²SCAN put 0.01 eV lower. r²SCAN then relaxed its atoms and its period. A real interface has many local structures, and this is only one.", "method": "Plane-wave PAW DFT in our DFT code, with waves that fade out about a cutoff of 510 eV and end at 561, the one k-point (¼, ¼, ¼) and 0.01 eV of Gaussian smearing. The meta-GGA r²SCAN and the screened hybrid HSE06 each relaxed all the atoms, at a fixed lattice. The learned potential PET-MAD, which knows no charge, relaxed 12 starts of the bare defect and 40 with the passivant, and proposed their forms. Rough neutral single points, and then the relaxed states' orbitals, suggested which charges could be stable with the Fermi level between about -1.6 and 4.7 eV on HSE06's scale below. No charge past ±4 was tried, nor past ±2 in a cell that differs from the clean one only by an O atom or an added H. r²SCAN relaxed the likeliest forms, and any that were built by rule, with the charge +1, 0 or −1 when bare and 0 with the passivant. In each charge that the passivated one held, it also relaxed any new form among the lowest two that another learned potential found from those forms and 32 or more distortions. For the passivated defect that search had two rounds, whose starts and forms are counted together, repeats included. The second had more and other distortions, and handed up to twice as many forms to r²SCAN. HSE06 relaxed the lowest of them, and further starts. Each charge's lowest state was then solved again with a free spin and a search for lower electronic states. A charge counts only if it stays at the defect, and its periodic images are removed by this study's own solution of Komsa and Pasquarello's model for layered dielectrics. The single points are only of the charges that HSE06 holds. So small a cell can't show a shallow level. A layer's band edges are calculated apart, in the same functional on a k-mesh, and lined up by the potential at its inner atoms. They are the bulk material's, and lack a thin layer's confinement, though a monolayer's are those of the lone sheet. A crystal's have r²SCAN's shift from spin–orbit coupling, which nothing else has, and a glass's lie in the tails of its bands. No energy has vibrations or temperature.", "known_errors": "Against 10 measured activation energies of H₂'s reaction with dangling bonds and of the H's loss, with zero-point terms, HSE06 was 0.35 eV off on average (16% of their size). That missed our marks, but beat predicting no change between like cases. The others' mean misses were: HISS 0.36 eV (17%), r²SCAN 0.39 eV (18%). At the Si and Ge of a channel, its barriers counted from H₂ in the gas were on average 0.33 eV too low (21%), and its energies to free an H atom 0.48 eV too high (18%). Some of the measured barriers count from H₂ dissolved in the oxide, which could move that first error by 0.1 eV (6%) either way. Those are all in Si, SiGe, SiC or SiO₂, and no other material's, passivant's or step's energy was checked. r²SCAN's anharmonic X–H stretches were on average 2.6% from 12 measured ones, some of them on free surfaces. That failed our check, as it did no better between like cases than predicting no change. Against 10 measured levels of dangling bonds at Si and SiC under SiO₂, HSE06 was 0.58 eV off on average (28% of the gap). That failed our check, as it did no better between like cases than predicting no change. On Si its +1/0 levels were on average 0.31 eV too low (28%), and its 0/−1 levels 0.13 eV too high (12%). On SiC those of a C adatom over a second-layer C, which may not be the measured centre, were 2.01 eV too high (62%). On the hollow site, which was tried afterwards, its +1/0 level was 0.43 eV too low (13%), and its 0/−1 level 0.92 eV too high (28%). Against 46 measured levels of main-group defects in bulk crystals, placed in the middle of such stacks' channels, HSE06 gave a value for 43, and was 0.13 eV off on average (7% of the gap). That missed our marks, but beat predicting no change between like cases. Against 24 measured levels of transition metals placed likewise, HSE06 was 0.18 eV off on average (13% of the gap). That passed our check. Against 9 measured levels in insulators, which are less surely assigned, HSE06 gave a value for 7, and was 0.54 eV off on average (8% of the insulator's calculated gap), mostly too low. That missed our marks, but beat predicting no change between like cases. Against 36 measured valence offsets at insulators, HSE06 was 0.73 eV off on average (36% of their size), mostly too low. That missed our marks, but beat predicting no change between like cases. HSE06's isotropic hyperfine couplings were a median of 22% from 9 measured ones. That missed our marks, but beat predicting no change between like cases. This stack's HSE06 barrier for holes from 4H-SiC into amorphous SiO₂, at its (0001) face, is 0.64 eV (23%) under the median of 4 laboratories' measurements, which span 1.1 eV. This stack's HSE06 barrier for electrons from the valence edge of 4H-SiC into amorphous SiO₂, at its (0001) face, is 0.72 eV (12%) under one laboratory's measurement. A 4×4 k-mesh moved r²SCAN's formation energies of seven defects by up to 0.03 eV (about 1%) in a stack on Si that is 12 Å wide, and a Si vacancy's by 0.18 eV (about 5%) in one of 11 Å. The search for forms had one round unless the method says two, and it can miss a lower one, above all in a glass. After one round, a harder search put some charge over 0.1 eV lower in r²SCAN in 18 of 70 random defects, by 0.55 eV on average (19% of those formation energies) and up to 1.3. After two, a third round did so in 8 of 50 others, by 0.47 eV on average (23% of those formation energies) and up to 1.0. A state with fewer than two unpaired electrons had our DFT code's light search for lower electronic states, and its standard one lowered none of 180 such states. In 139 defects, VASP's r²SCAN levels on the same structures differed by 0.02 eV on average (0.8% of the first layer's HSE06 gap). In 73 cases drawn at random, a wider search from another seed found a passivated form over 0.1 eV lower in r²SCAN for 21, by up to 3.44 eV (74% of its binding energy). In 69 cases, VASP's r²SCAN binding energy on the same structures differed by 0.03 eV on average (0.5%).", "notes": ["The stack was built round an H atom at this site, so a larger passivant may have less room than one that was there as the insulator grew.", "In each charge the search preferred forms in which the passivant stays as a cap on that atom. One with other bonds can be lower.", "The lone interstitial: In HSE06's charge +1 it brings the new bonds Si87–F283 and C102–F283. In HSE06's charge −1 it brings the new bonds Si113–F283, Si116–F283 and Si117–F283.", "Bare: At a level outside the gap of 4H-SiC, one of the two charges would in time give its carrier to those bands. It stays at the defect here, since this thin cell's gap is wider or its own atoms hold it.", "With the passivant: No other charge was run, as no form had an orbital at the defect that could take one in that range. This cell can't show a shallow level.", "The interstitial F that some binding energies count from isn't at the named place in every charge. In HSE06 its charge −1 lies 5.1 Å into the 4H-SiC."], "conventions": "Edges, levels and orbitals count from each functional's own valence edge of 4H-SiC, where that layer comes nearest to the bare defect, though a lone interstitial inside that layer counts from the edge at its own place. A built-in field makes that edge vary with depth, which moves any energy that changes the charge. A binding energy is what it takes to remove the passivant, and a reaction energy is negative where passivation gives energy off. An energy at an edge or at mid-gap has the Fermi level there in 4H-SiC, and each defect in its lowest held charge. Atoms keep their numbers in the clean stack, added ones follow those, and z runs across the layers. Each near atom is at its periodic image nearest the defect, so a bond may cross the cell's edge. An IAO charge is an atom's charge in our DFT code's intrinsic atomic orbitals.", "band_edges_eV": {"HSE06": {"4H-SiC": {"valence": 0.0, "conduction": 3.13}, "amorphous SiO₂": {"valence": -2.36, "conduction": 5.11}}, "HISS": {"4H-SiC": {"valence": 0.0, "conduction": 3.67}, "amorphous SiO₂": {"valence": -2.67, "conduction": 5.87}}, "TASK": {"4H-SiC": {"valence": 0.0, "conduction": 2.96}, "amorphous SiO₂": {"valence": -2.12, "conduction": 6.38}}, "r²SCAN": {"4H-SiC": {"valence": 0.0, "conduction": 2.6}, "amorphous SiO₂": {"valence": -1.92, "conduction": 4.44}}, "G₀W₀ from HSE06, in the bulk crystal, on HSE06's scale, with no like correction to the defect's levels": {"known_error": "G₀W₀'s edges aren't shown to be better than the hybrids'. It has no vertex terms or vibrations, its gap of Si is 1.41 eV, or 26% over the 1.12 measured at room temperature, and a start from r²SCAN made seven crystals' gaps 6 to 15% narrower.", "4H-SiC": {"valence": -0.68, "conduction": 3.01}}}, "binding_energy_eV": {"against a free F atom": {"with both in charge 0": {"HSE06": 3.58, "HISS": 3.56, "r²SCAN": 3.66}, "at the valence edge": {"HSE06": 3.58, "HISS": 3.56, "r²SCAN": 3.66}, "at mid-gap": {"HSE06": 3.58, "HISS": 3.56, "r²SCAN": 3.66}, "at the conduction edge": {"HSE06": 2.31, "HISS": 2.19, "r²SCAN": 2.53}}, "against interstitial F, as found at one place 7.3 Å into the 4H-SiC": {"at the valence edge, where HSE06 gives that the charge +1": {"HSE06": 3.35, "r²SCAN": 3.61}, "at mid-gap, where HSE06 gives that the charge −1": {"HSE06": 3.98, "r²SCAN": 3.69}, "at the conduction edge, where HSE06 gives that the charge −1": {"HSE06": 1.14, "r²SCAN": 1.26}}}, "reaction_energy_at_mid-gap_eV": {"exchanging atoms with F₂ molecules": {"HSE06": -2.8, "HISS": -2.91, "r²SCAN": -2.8}, "from HF, giving off 1/2 H₂": {"HSE06": 0.1, "HISS": 0.13, "r²SCAN": 0.01}}, "effect on the gap of 4H-SiC": {"bare, it has a deep level in the gap; with the passivant, it is neutral across the gap": ["HSE06", "HISS", "r²SCAN"]}, "lowest_held_charges_as_the_Fermi_level_rises_through_that_gap": {"bare": {"HSE06": ["0", "−1"], "HISS": ["0", "−1"], "TASK": ["0", "−1"], "r²SCAN": ["0", "−1"]}, "passivated": {"HSE06": ["0"], "HISS": ["0"], "r²SCAN": ["0"]}}, "charge_transition_levels_eV": {"bare": {"+1/0": {"HSE06": -0.13, "HISS": -0.08, "TASK": -0.32}, "0/−1": {"HSE06": 1.87, "HISS": 2.3, "TASK": 1.47, "r²SCAN": 1.47}}, "passivated": "No deep level was found."}, "agreement_of_the_functionals": {"spread_of_the_binding_energy_at_mid-gap": "0.10 eV, or 3% of HSE06's binding energy", "all_give_the_reaction_with_the_elements_one_sign": true, "all_give_one_effect_on_the_gap": true}, "bare_at_mid-gap_in_HSE06": [{"charge": "0", "net_spin_moment_mu_B": 1, "atoms": [{"atom": "C9", "bonds_angstrom": {"Si22": 1.837, "Si23": 1.838, "Si25": 1.839}, "bond_angles_degrees": [112.6, 115.5, 117.3], "iao_charge": -0.82, "iao_charge_in_the_clean_stack": -1.0}], "largest_move_of_a_host_atom_angstrom": {"within 5 Å": 0.15, "beyond": 0.03}, "hirshfeld_spins": {"C9": 0.6}, "hyperfine_couplings_MHz": [{"atom": "C9", "isotope": "C-13", "isotropic": 103.5, "principal_values": [37.9, 38.0, 234.6]}, {"atom": "Si23", "isotope": "Si-29", "isotropic": 33.8, "principal_values": [32.8, 33.1, 35.5]}, {"atom": "Si22", "isotope": "Si-29", "isotropic": 31.5, "principal_values": [29.9, 31.2, 33.5]}, {"atom": "Si25", "isotope": "Si-29", "isotropic": 31.2, "principal_values": [29.7, 30.6, 33.4]}], "localised_orbitals": [{"eV": 2.34, "spin": "down", "filling": 0.0, "share_on_the_near_atoms": 0.87, "largest_shares": {"C9": 0.56}}], "included_correction_for_periodic_images_eV": 0.0}], "passivated_in_HSE06": [{"charge": "0", "net_spin_moment_mu_B": 0, "atoms": [{"atom": "F283", "bonds_angstrom": {"C9": 1.425}, "iao_charge": -0.3}, {"atom": "C9", "bonds_angstrom": {"F283": 1.425, "Si25": 1.878, "Si22": 1.882, "Si23": 1.894}, "bond_angles_degrees": [101.5, 106.2, 110.3, 111.7, 112.6, 113.8], "iao_charge": -0.5, "iao_charge_in_the_clean_stack": -1.0}], "new_bonds_angstrom": {"C9–F283": 1.43}, "largest_move_of_a_host_atom_angstrom": {"within 5 Å": 0.15, "beyond": 0.04}, "included_correction_for_periodic_images_eV": 0.0, "near_atoms_angstrom": {"C9": [-0.11, 0.04, 0.7], "F283": [0.11, -0.04, -0.7], "Si25": [1.61, 0.48, 1.33], "Si22": [-0.57, -1.7, 1.25], "Si23": [-1.44, 1.3, 1.17], "O249": [-1.38, 1.59, -1.85], "O258": [1.18, -2.44, -0.74], "Si201": [2.44, -1.34, -1.05], "C6": [0.8, -2.82, 0.63], "C13": [2.84, -0.79, 0.69], "C14": [2.02, 2.22, 0.7], "O255": [-2.31, -0.76, -1.9], "C5": [-2.23, -2.2, 0.53], "Si195": [-2.72, 0.72, -1.52], "O242": [2.54, -0.02, -2.0], "C7": [-3.11, 0.79, 0.39], "C40": [1.58, 0.51, 3.18], "C37": [-0.56, -1.7, 3.13], "C38": [-1.43, 1.26, 3.07]}}], "run_times": ["r²SCAN relaxation in our DFT code, 20 runs (281 to 283 atoms): 48 to 375 s each on 16 vCPUs (AMD EPYC, AMD EPYC 9755, Intel Xeon).", "search of the defect's forms with the learned potential PET-MAD, 5 runs (281 to 283 atoms): 246 to 523 s each on 16 vCPUs (AMD EPYC, Intel Xeon).", "r²SCAN single point with a search for lower states in our DFT code, 8 runs (281 to 283 atoms): 92 to 280 s each on 16 vCPUs (AMD EPYC, AMD EPYC 9755, Intel Xeon 6975P-C).", "r²SCAN rough single points on the proposed forms in our DFT code, 8 runs (281 to 283 atoms): 24 to 239 s each on 16 vCPUs (AMD EPYC, Intel Xeon, Intel Xeon 6975P-C).", "HSE06 relaxation in our DFT code, 8 runs (281 to 283 atoms): 198 to 1,513 s each on 16 vCPUs (AMD EPYC, Intel Xeon, Intel Xeon 6975P-C, Intel Xeon Platinum 8488C).", "HSE06 single point with a search for lower states in our DFT code, 4 runs (281 to 282 atoms): 29 to 45 s each on one H200.", "HISS single point with a search for lower states in our DFT code, 3 runs (281 to 282 atoms): 47 to 55 s each on one H200.", "HISS single point with a search for lower states in our DFT code (281 atoms): 60 s on one H100.", "TASK single point with a search for lower states in our DFT code, 4 runs (281 to 282 atoms): 84 to 302 s each on 16 vCPUs (AMD EPYC).", "relaxations with a learned potential, and not DFT, 8 runs (282 to 283 atoms): 5 to 15 s each on one shared H100.", "HSE06 single point with a search for lower states in our DFT code, 4 runs (282 to 283 atoms): 479 to 1,158 s each on 32 vCPUs (AMD EPYC, AMD EPYC 9755, Intel Xeon).", "HISS single point with a search for lower states in our DFT code (282 atoms): 687 s on 32 vCPUs (Intel Xeon)."]}